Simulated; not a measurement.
{"formula": "Ba5Cd2Sb4O2", "space_group": "C2/m", "property": "relaxed structure and formation energy", "method": {"name": "r²SCAN+rVV10", "program": "dft", "known_error": "On compounds with a large volume per atom in our tests, it missed measured formation enthalpies by 0.06 eV per atom and volumes by 1.7% on average. Its competing phases and elements may have used one too. Put on one zero, their energies agreed within 0.13 meV per atom in nine of ten, but about one magnetic run in fifty ended in another state."}, "notes": ["A learned potential took the relaxation's first steps, and DFT finished it. No distortion of lower symmetry was looked for, except any that an order of spins or orbitals brings, so the crystal may be unstable against one.", "The values with spin–orbit coupling rest on a further run, with no atom moved. All the others leave it out.", "The hull is built from a list of measured and predicted phases of these elements, in the same method. Most of those were relaxed by a learned potential and then loosely by DFT, which in a few left the potential's cell as it was.", "A label such as Ba1 counts that element's sites, in the structure's order.", "The formation energy is relative to bcc Ba, hcp Cd, rhombohedral Sb and O₂ molecules.", "Our list of phases has no other structure of this formula, so none was compared."], "caution": "Some of these results are doubtful; see the notes after them.", "structure": {"cell": {"a": 17.197, "b": 4.945, "c": 12.218, "beta": 132.47}, "sites": [["Ba", "2a", 0, 0, 0], ["Ba", "4i", 0.0268, 0, 0.7043], ["Ba", "4i", 0.3021, 0, 0.6507], ["Cd", "4i", 0.2612, 0, 0.1239], ["Sb", "4i", 0.3649, 0, 0.0097], ["Sb", "4i", 0.3926, 0, 0.4348], ["O", "4i", 0.126, 0, 0.3062]], "relaxed_in": "r²SCAN+rVV10", "before_relaxation": {"source": "a measured one from the Crystallography Open Database", "space_group": "C2/m", "cell": {"a": 17.247, "b": 4.928, "c": 12.24, "beta": 132.56}, "sites": [["Ba", "2a", 0, 0, 0], ["Ba", "4i", 0.0266, 0, 0.7031], ["Ba", "4i", 0.2997, 0, 0.65], ["Cd", "4i", 0.2611, 0, 0.1225], ["Sb", "4i", 0.3655, 0, 0.0104], ["Sb", "4i", 0.3927, 0, 0.4333], ["O", "4i", 0.1297, 0, 0.3132]]}}, "values": {"formation_energy_eV_per_atom": -1.561, "energy_above_hull_meV_per_atom": 0, "cohesive_energy_eV_per_atom": 3.92, "band_gap_eV": 0.14, "gap_is_direct": false, "least_direct_gap_eV": 0.21, "density_g_per_cm3": 6.2, "volume_Å3_per_atom": 29.48, "magnetic_order": "none", "formation_energy_with_spin_orbit_eV_per_atom": -1.562, "band_gap_with_spin_orbit_eV": 0.12, "least_direct_gap_with_spin_orbit_eV": 0.19, "dimensions_of_bonding": 3, "is_polar": false, "nearest_neighbours_Å": {"Ba–O": 2.54, "Cd–Sb": 2.82}, "neighbours": {"Ba1": "2 O at 2.78 Å (180° apart), 4 Sb at 3.45 Å and 2 Cd at 3.65 Å", "Ba2": "1 O at 2.54 Å, 6 Sb (2 at 3.47, 2 at 3.61 and 2 at 3.76 Å) and 2 Cd at 3.67 Å [1 more Sb at 4.29 Å]", "Ba3": "3 O (2 at 2.65 and 1 at 3.11 Å, the nearest two 137° apart), 3 Sb (2 at 3.70 and 1 at 3.74 Å) and 2 Ba at 3.74 Å [1 more Sb at 3.86 Å]", "Cd": "4 Sb (1 at 2.82, 1 at 2.91 and 2 at 2.95 Å) and 3 Ba (1 at 3.65 and 2 at 3.67 Å)", "Sb1": "3 Cd (1 at 2.91 and 2 at 2.95 Å) and 5 Ba (2 at 3.45, 2 at 3.61 and 1 at 3.74 Å) [2 more Ba at 4.23 to 4.29 Å]", "Sb2": "1 Cd at 2.82 Å, 1 Sb at 2.87 Å (Cd–Sb–Sb 108°) and 7 Ba at 3.47 to 3.86 Å", "O": "5 Ba at 2.54 to 3.11 Å"}, "shortest_distances_of_other_pairs_Å": {"Cd–Cd": 3.72}, "lowest_mixture_of_other_formulas": [{"formula": "Ba3Cd2Sb4", "space_group": "C2/m", "share_of_atoms": 0.692, "formation_energy_eV_per_atom": -0.964, "structure_is_from": "the Materials Project"}, {"formula": "BaO", "space_group": "Fm-3m", "share_of_atoms": 0.308, "formation_energy_eV_per_atom": -2.831, "structure_is_from": "the Materials Project"}], "energy_above_that_mixture_meV_per_atom": -22}, "measured": ["Measured at 200 K: a = 17.247 Å, b = 4.928 Å, c = 12.240 Å and β = 132.56° (Darone and Bobev, Crystals, 2011; COD 1508421). The relaxed volume is the same. In the measured cell, the relaxed fractional coordinates put every atom within 0.07 Å of its measured place.", "Measured: volume 29.47 Å³/atom (200 K, diffraction)."], "notes_on_the_results": {"notes": ["With a gap as narrow as this crystal's, r²SCAN+rVV10 can put the wrong valley lowest, as it does in Ge.", "Through its 2 O, Ba1 shares corners with 8 Ba (Ba–O–Ba 95 to 169°). Through its 1 O, Ba2 shares corners with 4 Ba (Ba–O–Ba 95 to 110°). Through its 3 O, Ba3 shares edges with 2 Ba, and corners with 8 Ba (Ba–O–Ba 96 to 169°). That count leaves out Cd and Sb.", "The relaxed crystal is itself among the listed phases, one from the Materials Project, and the Materials Project or the COD lists a sample in its space group.", "No moments survive from a start with parallel spins.", "The band gap is indirect, from the zone-boundary point k = (1, 0, −0.5) to the zone-boundary point k = (1, 0, 0). The least direct gap lies at the zone-boundary point k = (1, 0, −0.5). Here k is in the reciprocal axes of the conventional cell.", "Spin–orbit coupling changes the gap by at most a third, and on average narrows the direct gaps by under a third of the least one, so the bands are taken not to be inverted by it.", "In r²SCAN+rVV10, a gap as narrow as this crystal's is often half the real one, or less."]}, "run_times": {"relaxation_and_ground_state": ["r²SCAN+rVV10 single point, 3 runs (13 atoms): from 12 s (40 k-points, light settings) to 29 s (24 k-points, spin-polarised) on 4 vCPUs (AMD EPYC), summing to 58 s.", "r²SCAN+rVV10 single point, 3 runs (13 atoms): from 9 s (40 k-points, spin-polarised, light settings) to 12 s (160 k-points) on 16 vCPUs (AMD EPYC), summing to 31 s.", "r²SCAN+rVV10 relaxation (13 atoms, 48 k-points, 6 steps): 16 s on 16 vCPUs (AMD EPYC).", "r²SCAN+rVV10 single point with band energies, 2 runs (13 atoms, 81 k-points): 11 s (bands at 32 k-points) and 22 s (bands at 139 k-points) on 16 vCPUs (AMD EPYC).", "r²SCAN+rVV10+SOC single point with band energies, 2 runs (13 atoms, 40 k-points): 21 s (bands at 11 k-points) and 29 s (with a search for the band edges over many further k-points) on 16 vCPUs (AMD EPYC).", "Together these used 39 vCPU-minutes."]}}